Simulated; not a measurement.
{"formula": "C17H22O5S", "space_group": "P1", "property": "band gap", "method": {"name": "HSE06, without phonons or spin–orbit coupling, but for the values that name the coupling", "program": "dft", "known_error": "In our tests on crystals of molecules or rare-gas atoms, HSE06's gap was 2 to 4.6 eV narrower than our G₀W₀'s and 3.8 narrower than one measured band gap, though 0.3 above one edge of absorption."}, "notes": ["Coordinates of k are in the reciprocal axes of the conventional cell."], "structure": {"cell": {"a": 7.468, "b": 8.1, "c": 8.344, "alpha": 110.19, "beta": 100.9, "gamma": 115.61}, "sites": [["C", "1a", 0, 0, 0], ["C", "1a", -0.0017, 0.0728, 0.1761], ["C", "1a", 0.0566, 0.6261, 0.4395], ["C", "1a", 0.1102, 0.6673, 0.1113], ["C", "1a", 0.1949, 0.9852, 0.7859], ["C", "1a", 0.1962, 0.0615, 0.9778], ["C", "1a", 0.1953, 0.2033, 0.3352], ["C", "1a", 0.2216, 0.5836, 0.2036], ["C", "1a", 0.2632, 0.6686, 0.4091], ["C", "1a", 0.3711, 0.3788, 0.663], ["C", "1a", 0.3892, 0.1946, 0.1349], ["C", "1a", 0.3898, 0.2642, 0.3133], ["C", "1a", 0.6284, 0.9535, 0.5803], ["C", "1a", 0.6174, 0.9021, 0.0518], ["C", "1a", 0.7812, 0.1833, 0.6615], ["C", "1a", 0.9064, 0.6232, 0.1427], ["C", "1a", 0.9362, 0.7019, 0.3443], ["H", "1a", 0.0332, 0.873, 0.4122], ["H", "1a", 0.0736, 0.6024, 0.9628], ["H", "1a", 0.0856, 1.0028, 0.696], ["H", "1a", 0.1206, 0.4128, 0.1354], ["H", "1a", 0.2173, 0.8377, 0.1768], ["H", "1a", 0.3332, 0.6001, 0.4694], ["H", "1a", 0.3577, 0.0712, 0.792], ["H", "1a", 0.3246, 0.4045, 0.781], ["H", "1a", 0.3751, 0.623, 0.1885], ["H", "1a", 0.4466, 0.2893, 0.6592], ["H", "1a", 0.4859, 0.5289, 0.6761], ["H", "1a", 0.5418, 0.2478, 0.1191], ["H", "1a", 0.5425, 0.3695, 0.434], ["H", "1a", 0.494, 0.8977, 0.1043], ["H", "1a", 0.585, 0.7454, 0.9777], ["H", "1a", 0.6182, 0.9684, 0.9574], ["H", "1a", 0.7219, 0.2734, 0.7365], ["H", "1a", 0.8022, 0.2168, 0.5478], ["H", "1a", 0.7804, 0.654, 0.3548], ["H", "1a", 0.8505, 0.8956, 0.8766], ["H", "1a", 0.938, 0.2293, 0.7534], ["H", "1a", 0.9535, 0.4552, 0.3758], ["O", "1a", 0.1761, 0.2636, 0.501], ["O", "1a", 0.4196, 0.8932, 0.5052], ["O", "1a", 0.6829, 0.8322, 0.5785], ["O", "1a", 0.7295, 0.5289, 0.0163], ["O", "1a", 0.8174, 0.0311, 0.2109], ["S", "1a", 0.0923, 0.7058, 0.6823]], "relaxed_in": "r²SCAN+rVV10", "starting_structure": "a measured one from the Crystallography Open Database"}, "values": {"band_gap_eV": 4.57, "gap_type": "direct", "valence_top_at": "zone-boundary point k = (0.5, 0, −0.5)", "conduction_bottom_at": "zone-boundary point k = (0.5, 0, −0.5)", "least_direct_gap_eV": 4.57, "band_gap_with_spin_orbit_eV": 4.57}, "ground_state": {"method": "r²SCAN+rVV10", "program": "dft", "energy_above_hull_meV_per_atom": 178, "band_gap_eV": 3.56, "magnetic_order": "none"}, "notes_on_the_results": {"notes": ["The valence bands are as high at a point near k = (0.28, 0.34, −0.48), to within 0.01 eV.", "The conduction bands are as low at the zone-boundary point k = (0, 0, 0.5), to within 0.01 eV.", "Spin–orbit coupling doesn't change the gap in r²SCAN on this structure, and so is taken not to change HSE06's."]}, "run_times": {"this_property": ["HSE06 single point with band energies (45 atoms, 3×3×3 k-mesh, bands at 8 k-points): 32 s on 16 vCPUs (AMD EPYC).", "r²SCAN single point, 2 runs (45 atoms): 10 s (3×3×3 k-mesh) and 24 s (5×5×5 k-mesh) on 16 vCPUs (AMD EPYC).", "r²SCAN single point with band energies, 2 runs (45 atoms, 3×3×3 k-mesh): 23 s (bands at 125 k-points) and 23 s (bands at 55 k-points) on 16 vCPUs (AMD EPYC).", "r²SCAN+SOC single point with band energies (45 atoms, 3×3×3 k-mesh, with a search for the band edges over many further k-points): 2.1 min on 16 vCPUs (AMD EPYC).", "Together these used 63 vCPU-minutes.", "Of these, the runs added for a study of the band edges with spin–orbit coupling (methods run: r²SCAN, r²SCAN+SOC) used 54 vCPU-minutes.", "A calculation may also rest on runs that weren't added for it."]}}